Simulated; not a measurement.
{"series": "Core levels after adsorption of the compounds MCl5 on TiN(111), with a full layer of O in the places of the next N, and H on one O in three", "what_changes": "the central atom M", "about": "These values are gathered from the members' own records, and the series may have further members that aren't given here. A pair of members is compared in the methods that have both. The methods disagree on it if two put it in opposite orders, each by more than any stated margin, and it's otherwise too close to tell if one is within that margin. Signs are counted likewise. A percentage is null where the mean size is within the margin. Agreement between methods doesn't show that they're right.", "quantities": [{"quantity": "Cl 2p3/2 binding energy from the Fermi level, in eV", "methods_and_checks": ["Plane-wave PAW DFT in VASP 6.6.1, as the difference of total energies with and without a core hole, corrected on a surface for the hole's periodic images. Each functional takes the same structure, which r²SCAN+rVV10 in our DFT code relaxed, mostly from a learned potential's proposal. Each element's binding energies are tied to one measured line, so the functionals' agreement on their size shows little, and it's their changes between members that test them. The runs have a frozen core, and on our test molecules r²SCAN's 2p shifts of Al, Si, P and S were on average 6 to 7% larger than all-electron PySCF's, by up to 0.6 eV, and some metals' were off by as large a share or more. A small shift whose initial- and final-state parts nearly cancel can be off by a larger one. A member with unlike atoms of an element gives the sort that its note names. Unless the quantity names an element, that atom can be of another element from one member to the next, as the one that binds comes first. Outside metals each face has its own zero, its vacuum level, so a change of binding energy between faces includes that of their potentials, and spectra wouldn't show it as it stands. Members can differ in their site and coverage, and their own records have the known errors."], "members": [{"member": "MoCl5", "note": "2p3/2 of Cl in MoCl5, bonded to Mo, and to Ti of the surface; its own record has a doubt; its sort is unchecked against measurements", "r²SCAN": 198.32, "RPBE": 198.33, "PBEsol": 198.42}, {"member": "TaCl5", "note": "2p3/2 of Cl in TaCl5, bonded to Ta, and to Ti of the surface; its own record has a doubt; its sort is unchecked against measurements", "r²SCAN": 199.58, "RPBE": 199.52, "PBEsol": 199.53}], "agreement": {"margin": 0.1, "all methods": {"on_each_member's_sign": {"agree": 2, "disagree": 0}, "on_each_pair's_order": {"agree": 1, "disagree": 0}}, "RPBE against r²SCAN": {"on_each_member's_sign": {"agree": 2, "disagree": 0}, "on_each_pair's_order": {"agree": 1, "disagree": 0}, "mean_difference": -0.025, "mean_absolute_difference_as_percent_of_the_mean_size": 0.0, "mean_absolute_difference_in_changes_between_members_as_percent_of_their_mean_size": 5.6}, "PBEsol against r²SCAN": {"on_each_member's_sign": {"agree": 2, "disagree": 0}, "on_each_pair's_order": {"agree": 1, "disagree": 0}, "mean_difference": 0.025, "mean_absolute_difference_as_percent_of_the_mean_size": 0.0, "mean_absolute_difference_in_changes_between_members_as_percent_of_their_mean_size": 11.9}}}]}